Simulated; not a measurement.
{"formula": "Ba6RhAu2", "space_group": "P2_1/c", "property": "Mössbauer parameters", "of": {"nucleus": "197Au"}, "method": {"name": "r²SCAN", "program": "dft", "known_error": "Those of linear gold(I) were 11 to 38% too small, and those of square-planar gold(III) up to 1.9 mm/s off, most of all where the measured one is near zero."}, "notes": ["Spin–orbit coupling is left out, which can move the gradients at and beside Au. In our tests it moved some heavy elements' by next to nothing, and Bi's in Bi₂Se₃ by over half.", "The line was fitted to shifts from −1.47 to +2.45 mm/s, so one outside that range may be further off."], "values": {"sites": {"Au": {"isomer_shift_mm_per_s": null, "quadrupole_splitting_mm_per_s": -0.88, "Vzz_1e21_V_per_m2": -8.14, "asymmetry": 0.35, "Vzz_axis": "at 65° to its shortest bond (to Ba)"}}}, "structure": {"cell": {"a": 7.92, "b": 8.425, "c": 13.425, "beta": 119.09}, "sites": [["Ba", "4e", 0.068, 0.0659, 0.2332], ["Ba", "4e", 0.2542, 0.6963, 0.0862], ["Ba", "4e", 0.3666, 0.1799, 0.0589], ["Rh", "2a", 0, 0, 0], ["Au", "4e", 0.33, 0.1048, 0.7811]], "relaxed_in": "r²SCAN", "starting_structure": "a calculated one from the Open Quantum Materials Database"}, "ground_state": {"method": "r²SCAN", "program": "dft", "energy_above_hull_meV_per_atom": 0, "magnetic_order": "none"}, "notes_on_the_results": {"notes": ["The parameters are for atoms at rest. Velocities are for the γ ray of 77.3 keV. The splitting has the sign of eQVzz, for the ground level's tabulated quadrupole moment Q of +547 mb (Stone, IAEA, INDC(NDS)-0833, 2021).", "At Au the isomer shift comes out as +7.66 mm/s.", "By Löwdin's projections in the DFT code, Au's d orbitals hold 9.72 electrons, and dxy + dx²−y² − (dxz + dyz)/2 − dz² is −0.01, with z along the axis of Vzz. These counts move charge from anions to cations, so they compare only between sites with like neighbours, and to about 0.03 electron. A positive imbalance makes Vzz more positive, but uneven p orbitals, which aren't counted, often outweigh it.", "The isomer shift is against a source in Pt, from the density at the nucleus by a straight line that is fitted to the measured shifts of 12 sites. It misses those by nearly a fifth of their range, so the shift isn't given as a value."]}, "run_times": {"this_property": ["r²SCAN single point with electric field gradients (18 atoms, 240 k-points): 58 s on 16 vCPUs (Intel Xeon).", "r²SCAN single point with electric field gradients on a coarser k-mesh as a check (18 atoms, 120 k-points): 72 s on 4 vCPUs (Intel Xeon).", "r²SCAN single point (18 atoms, 120 k-points): 44 s on 16 vCPUs (AMD EPYC).", "Together these used 32 vCPU-minutes."]}}